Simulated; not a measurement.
{"formula": "CaAgGa", "space_group": "Pnma", "property": "plasma frequency and Fermi velocity", "method": {"name": "r²SCAN", "program": "The DFT code and BoltzTraP2 26.3.1", "known_error": "In our tests on 28 metals, its plasma frequencies missed the measured ones by 13% in the median and were mostly too high, most of all in the magnets Fe and FeSn, at 1.7 and 2.6 times the measured."}, "notes": ["BoltzTraP2 interpolated the bands from 2394 irreducible k-points. The sums over the Fermi surface are at 300 K, without spin–orbit coupling. The plasma frequency is Drude's, unscreened. All electrons are taken to have one mean free path λ, which isn't calculated. Correlations that make electrons heavier are left out."], "caution": "The crystal's structure or ground state is in some doubt; see the notes after the results.", "values": {"plasma_frequency_eV": 4.03, "rms_fermi_velocity_1e5_m_per_s": 5.46, "resistivity_times_mean_free_path_1e-16_ohm_m2": 18.2, "lowest_plasma_frequency_eV": 3.35, "highest_plasma_frequency_eV": 4.33, "resistivity_times_mean_free_path_along_best_axis_1e-16_ohm_m2": 15.3, "resistivity_times_mean_free_path_along_worst_axis_1e-16_ohm_m2": 25.7}, "structure": {"cell": {"a": 7.361, "b": 4.619, "c": 7.72}, "sites": [["Ca", "4c", 0.0051, 0.25, 0.2007], ["Ag", "4c", 0.303, 0.25, 0.9096], ["Ga", "4c", 0.1862, 0.25, 0.5821]], "relaxed_in": "r²SCAN", "starting_structure": "a calculated one from the Open Quantum Materials Database"}, "ground_state": {"method": "r²SCAN", "program": "dft", "energy_above_hull_meV_per_atom": 37, "magnetic_order": "none"}, "notes_on_the_results": {"notes": ["The plasma frequency is 4.33 eV along b, 4.33 along c and 3.35 along a, with a root mean square of 4.03. On their own k-mesh, these sums have 0.46 states per eV and atom at the Fermi level.", "The resistivity times λ is 15.3 × 10⁻¹⁶ Ω m² along c, 16.5 along b and 25.7 along a, with a harmonic mean of 18.2.", "The remaining notes are on the crystal's structure and ground state.", "The crystal lies 37 meV per atom above another structure of this formula, one built by analogy with a form of CeAgGa, in space group Imm2."]}, "run_times": {"this_property": ["r²SCAN single point with band energies, 10 runs (12 atoms, 200 k-points): from 17 s (bands at 63 k-points) to 54 s (bands at 1,197 k-points) on 16 vCPUs (Intel Xeon), summing to 5.0 min.", "BoltzTraP2, band interpolation and Boltzmann transport, 5 runs (12 atoms, 8 bands): from 3 s (63 irreducible k-points) to 30 s (2,394 irreducible k-points) on 4 vCPUs (AMD EPYC), summing to 48 s.", "Together these used 83 vCPU-minutes."]}}